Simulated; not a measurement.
{"formula": "Gd3WO6(BO3)", "space_group": "P6_3", "property": "orbital make-up of the electronic states", "method": {"name": "r²SCAN, with Löwdin's projections of the states", "program": "our DFT code", "known_error": "In our tests on 61 crystals, our DFT code and VASP agreed within 0.05 eV on a centre and 1 point on a share nine times in ten, but another choice of orbitals often changes a share by 10 to 60% of itself, and typically moves a centre by 0.1 eV, or by 0.3 for an early metal's d and 0.7 for a metal's p."}, "notes": ["Our DFT code projects the states on free atoms' orbitals, made orthogonal by Löwdin's method, and our own script averages over energy, so counts and shares are approximate.", "A shell's centre is the mean energy of the middle 80% of its filled states, over all its element's atoms, and its marks are the means around their 10% and 90% points. Its count includes its share of the bonds, so a formally empty shell has one too.", "What a shell has below the lowest energy that is counted, as in the 2s bands of N, O and F, is left out, so its count can be short.", "r²SCAN puts Gd's filled 4f states about 3 eV too high, and its empty ones too low.", "Energies are from the valence-band top, and states are counted down to −12 eV. A shell may have gaps between its marks, so its centre is a mean and needn't be a level. Weight in a distant band can pull a mark far out, and the centre too.", "The shares of the highest filled and the lowest empty state are means over any states that are degenerate with them. Those within 0.3 eV can differ, since a flatter band nearby can outweigh that state.", "The rest of the states lies in shells that aren't named, such as most elements' outer s, or in no orbital, as between the atoms. Most metals' empty p shells aren't projected on, so their neighbours' counts and shares take in part of that weight.", "The d shell of Gd is wide enough to take in part of the neighbours' states, so its weight in the filled states can be too high.", "These states are calculated without spin–orbit coupling, which would split Gd 4f and W 5d.", "The remaining notes are on the crystal's structure and ground state.", "In a wide-gap oxide of Ti, V, Nb, Ta, Mo or W, the gap in r²SCAN is typically 0 to 15% below the measured edge of absorption, by our tests.", "r²SCAN can choose the wrong magnetic order, or give one to a crystal that really has none."], "caution": "The crystal's structure or ground state is in some doubt; see the notes after the results.", "values": {"filled_shells": {"Gd 5d": {"electrons_per_atom": 1.1, "centre_eV": -2.71, "lower_mark_eV": -4.9, "upper_mark_eV": -0.7}, "Gd 4f": {"electrons_per_atom": 7.1, "centre_eV": -2.15, "lower_mark_eV": -2.5, "upper_mark_eV": -1.6}, "W 5d": {"electrons_per_atom": 3.0, "centre_eV": -4.15, "lower_mark_eV": -4.7, "upper_mark_eV": -2.6}, "B 2p": {"electrons_per_atom": 1.0, "centre_eV": -4.34, "lower_mark_eV": -5.3, "upper_mark_eV": -2.4}, "O 2p": {"electrons_per_atom": 4.9, "centre_eV": -2.16, "lower_mark_eV": -4.7, "upper_mark_eV": -0.4}}, "shares_within_0.3_eV_of_the_valence_band_top_percent": {"O 2p": 89, "Gd 4f": 5, "Gd 5d": 3, "the rest": 2}, "shares_within_0.3_eV_of_the_conduction_band_bottom_percent": {"W 5d": 62, "O 2p": 21, "Gd 5d": 8, "Gd 4f": 3, "the rest": 6}, "shares_of_the_highest_filled_state_percent": {"O 2p": 90, "Gd 4f": 6, "Gd 5d": 2, "the rest": 2}, "shares_of_the_lowest_empty_state_percent": {"W 5d": 64, "O 2p": 18, "Gd 5d": 9, "B 2p": 1, "Gd 4f": 1, "the rest": 8}, "other_spins_edge_below_the_valence_band_top_eV": 0.06, "other_spins_edge_above_the_conduction_band_bottom_eV": 0.02, "top_and_bottom_have_opposite_spins": false}, "structure": {"cell": {"a": 8.555, "c": 5.414}, "sites": [["Gd", "6c", 0.083, 0.3583, 0], ["W", "2b", "1/3", "2/3", 0.4585], ["B", "2a", 0, 0, 0.3376], ["O", "6c", 0.0507, 0.1793, 0.3465], ["O", "6c", 0.1353, 0.619, 0.2282], ["O", "6c", 0.1988, 0.7312, 0.6648]], "relaxed_in": "r²SCAN", "starting_structure": "a calculated one from the Materials Project"}, "ground_state": {"method": "r²SCAN", "program": "our DFT code", "energy_above_hull_meV_per_atom": 0, "magnetic_order": "ferrimagnetic", "kind_of_order_is_decided_in_this_method": false}, "notes_on_the_results": {"notes": ["The remaining notes are on the crystal's structure and ground state.", "The magnetic order is undecided, since the lowest states are too close to rank with confidence.", "The gap depends on the order: in r²SCAN and on the same k-points, another state, with opposed spins and no net moment, has a gap that is 0.07 eV wider."]}, "run_times": {"this_property": ["Our DFT code, r²SCAN single point with density of states (28 atoms, 80 k-points, 640-point k-mesh for the density of states, spin-polarised): 6.0 min on 16 vCPUs (AMD EPYC)."]}}